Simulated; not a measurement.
{"formula": "TaNb2B6", "space_group": "P6/mmm", "property": "relaxed structure and formation energy", "method": {"name": "r²SCAN", "program": "dft", "known_error": "On alloys and other crystals with few anions or none in our tests, it missed measured formation enthalpies by 0.05 eV per atom and volumes by 1.5% on average. Its competing phases and elements may have used any of our builds. Put on one zero, their energies agreed within 0.13 meV per atom in nine of ten, but about one magnetic run in fifty ended in another state."}, "notes": ["A learned potential took the relaxation's first steps, and DFT finished it. No distortion of lower symmetry was looked for, except any that an order of spins or orbitals brings, so the crystal may be unstable against one.", "The values with spin–orbit coupling rest on a further run, with no atom moved. All the others leave it out.", "The hull is built from a list of measured and predicted phases of these elements, in the same method. Most of those were relaxed by a learned potential and then loosely by DFT, which in a few left the potential's cell as it was.", "In our tests the cohesive energies of 22 transition metals missed by 0.4 eV per atom on average, and a compound carries its elements' errors in proportion.", "The states at the Fermi level are averaged over about 0.1 eV.", "The formation energy is relative to bcc Ta, bcc Nb and α-rhombohedral B.", "Our list of phases has no other structure of this formula, so none was compared."], "structure": {"cell": {"a": 5.366, "c": 3.318}, "sites": [["Ta", "1a", 0, 0, 0], ["Nb", "2c", "1/3", "2/3", 0], ["B", "6k", 0.3325, 0, 0.5]], "relaxed_in": "r²SCAN", "before_relaxation": {"source": "a calculated one from the Alexandria database", "space_group": "P6/mmm", "cell": {"a": 5.382, "c": 3.353}, "sites": [["Ta", "1a", 0, 0, 0], ["Nb", "2c", "1/3", "2/3", 0], ["B", "6k", 0.3322, 0, 0.5]]}}, "values": {"formation_energy_eV_per_atom": -0.733, "energy_above_hull_meV_per_atom": 23, "cohesive_energy_eV_per_atom": 7.17, "band_gap_eV": 0.0, "states_at_fermi_level_per_eV_per_atom": 0.35, "unenhanced_sommerfeld_coefficient_mJ_per_K2_per_mol_of_atoms": 0.83, "density_g_per_cm3": 8.66, "volume_Å3_per_atom": 9.19, "magnetic_order": "none", "formation_energy_with_spin_orbit_eV_per_atom": -0.73, "band_gap_with_spin_orbit_eV": 0.0, "states_at_fermi_level_with_spin_orbit_per_eV_per_atom": 0.35, "dimensions_of_bonding": 3, "is_polar": false, "nearest_neighbours_Å": {"B–B": 1.78, "Nb–B": 2.44, "Ta–B": 2.44}, "neighbours": {"Ta": "12 B at 2.44 Å, 6 Nb at 3.10 Å and 2 Ta at 3.32 Å", "Nb": "12 B at 2.44 Å, 3 Ta at 3.10 Å and 5 Nb (3 at 3.10 and 2 at 3.32 Å)", "B": "3 B (2 at 1.78 and 1 at 1.80 Å), 2 Ta at 2.44 Å and 4 Nb at 2.44 Å"}, "lowest_mixture_of_other_formulas": [{"formula": "Nb5B12", "space_group": "R-3m", "share_of_atoms": 0.504, "formation_energy_eV_per_atom": -0.719, "structure_is_from": "our own calculations"}, {"formula": "TaNbB3", "space_group": "Cmcm", "share_of_atoms": 0.37, "formation_energy_eV_per_atom": -0.821, "structure_is_from": "OQMD"}, {"formula": "Ta5B12", "space_group": "R-3m", "share_of_atoms": 0.126, "formation_energy_eV_per_atom": -0.711, "structure_is_from": "our own calculations"}], "energy_above_that_mixture_meV_per_atom": 23}, "notes_on_the_results": {"notes": ["The relaxed crystal is itself among the listed phases, one from Alexandria.", "No lower state came from starting with parallel or opposed spins."]}, "run_times": {"relaxation_and_ground_state": ["The learned potential PET-MAD, first guess at the structure, which DFT may not use (9 atoms): 11 s on 4 vCPUs (AMD EPYC).", "r²SCAN single point, 12 runs: from 4 s (9 atoms, 539 k-points, light settings) to 21 s (9 atoms, 539 k-points, spin-polarised, light settings) on 4 vCPUs, summing to 1.9 min.", "r²SCAN single point, 2 runs (18 atoms, spin-polarised, light settings): 12 s (288 k-points) and 15 s (264 k-points) on 16 vCPUs (Intel Xeon).", "r²SCAN relaxation (9 atoms, 539 k-points, 8 steps): 9 s on 4 vCPUs (AMD EPYC).", "r²SCAN single point with band energies (9 atoms, 768 k-points, bands at 209 k-points): 24 s on 4 vCPUs (Intel Xeon).", "r²SCAN single point with density of states (9 atoms, 324 k-points, 2,592-point k-mesh for the density of states): 8 s on 4 vCPUs (AMD EPYC).", "r²SCAN+SOC single point with density of states (9 atoms, 324 k-points, 2,592-point k-mesh for the density of states): 10 s on 16 vCPUs (AMD EPYC).", "Together these used 21 vCPU-minutes."]}}